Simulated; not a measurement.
{"formula": "YTi2Al4", "space_group": "I4/mmm", "property": "surface energy and work function", "of": {"face": "(1 0 0)", "termination": "2 Al, with YTi2 at 1.34 Å beneath it as cut"}, "method": {"name": "r²SCAN on a slab", "program": "dft", "known_error": "In our r²SCAN tests on four faces of Fe and Ni, work functions were 0.25 to 1.0 eV too low, and Fe's mean surface energy matched measurement; other magnets' are untested."}, "notes": ["The slab was started in the crystal's magnetic order, and no other was tried at the face.", "The surface stress is rough: in our test on one face of a metal, it went from 0.8 to 1.9 N/m with the mesh and the thickness.", "The moments are sizes, for each element's outermost atoms, however deep those lie. Each is within a sphere whose radius is about 0.4 of its atom's shortest bond, so a change in that bond at the face changes the value by that alone.", "The cut breaks 21.3 Ti–Al (2.83 Å), 10.7 Al–Al (2.94 Å) and 10.7 Y–Al (2.96 Å) bonds per nm², for the two new faces together.", "The slab is bare and stoichiometric. A learned potential (PET-OMat) chose its cut and starting positions, from which r²SCAN relaxed it. A reconstruction may have been missed, and no other thickness was tried.", "The remaining notes are on the crystal's structure and ground state.", "r²SCAN can give a metal moments that are too large, or that the real one lacks, and can choose the wrong order."], "structure": {"cell": {"a": 6.859, "c": 5.471}, "sites": [["Y", "2a", 0, 0, 0], ["Ti", "4d", 0, 0.5, 0.25], ["Al", "8h", 0.3051, 0.3051, 0]], "relaxed_in": "r²SCAN", "starting_structure": "a calculated one, made by putting other elements into a structure from the Materials Project or the Crystallography Open Database and relaxing it with the learned potential PET-OMat", "slab": {"atoms": 28, "thickness_A": 13.7, "surface_cell": {"a": 5.47, "b": 6.86, "gamma": 90.0}}}, "values": {"surface_energy_J_per_m2": 1.81, "work_function_eV": 4.43, "tensile_surface_stress_averaged_over_directions_N_per_m": 2.1, "outer_atoms_move_out_from_slab_middle_A": {"Al": -0.04}, "moment_within_spheres_of_topmost_atoms_μB": {"Ti": 0.71}, "their_moment_within_spheres_in_the_crystal_μB": {"Ti": 0.67}}, "ground_state": {"method": "r²SCAN", "program": "dft", "energy_above_hull_meV_per_atom": 26, "magnetic_order": "antiferromagnetic"}, "run_times": {"this_property": ["The learned potential PET-OMat, first guess at the structure, which DFT may not use (14 atoms): 9 s on 4 vCPUs (AMD EPYC).", "The learned potential PET-OMat, screening and relaxations of candidate slabs, 5 runs: from 62 s (at most 96 atoms, 1 face) to 3.4 min (at most 96 atoms, 11 faces) on 16 vCPUs (AMD EPYC), summing to 8.8 min.", "r²SCAN relaxation in a fixed cell, 4 runs (spin-polarised, cell with vacuum): from 50 s (28 atoms, 42 k-points, 5 steps) to 3.7 min (42 atoms, 30 k-points, 5 steps) on 16 vCPUs, summing to 10 min.", "r²SCAN single point, 7 runs (spin-polarised): from 41 s (14 atoms, 800 k-points) to 7.5 min (28 atoms, 80 k-points, cell with vacuum) on 16 vCPUs (Intel Xeon), summing to 22 min.", "Together these used 11 vCPU-hours.", "These runs were for 4 cuts of its faces together."]}}